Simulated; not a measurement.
{"formula": "RbYVCl6", "space_group": "P-31c", "property": "magnetic ground state among collinear orders", "method": {"name": "r²SCAN+U+rVV10 (U = 1 eV on V)", "program": "dft", "known_error": "On oxides and halides with a U in our tests, it told rightly whether a magnet has a net moment or is an antiferromagnet in 158 of 184, missed measured ordered moments by 0.3 μB on average, and gave an order to 10 of 11 that really have none. Its competing phases and elements may have used any of our builds. Put on one zero, their energies agreed within 0.13 meV per atom in nine of ten, but about one magnetic run in fifty ended in another state."}, "notes": ["The moments are spins alone, and a site's is that within a sphere whose radius is about 0.4 of its atom's shortest bond.", "In our tests on five chlorides and bromides, the gap in r²SCAN with a U was up to 1.5 eV too narrow."], "caution": "Some of these results are doubtful; see the notes after them.", "values": {"magnetic_order": "ferromagnetic", "kind_of_order_is_decided_in_this_method": false, "net_moment_μB_per_formula_unit": 3.0, "magnetisation_T": 0.13, "site_moments_μB": {"V": 2.5}, "list_of_orders": [{"order": "spins opposed in none of the V–V pairs at 6.62 Å and all at 8.18 Å", "energy_meV_per_magnetic_atom": 0.0}, {"order": "spins opposed in none of the V–V pairs at 6.62 Å and half at 8.18 Å", "energy_meV_per_magnetic_atom": 0.0}, {"order": "parallel spins", "energy_meV_per_magnetic_atom": 0}, {"order": "spins opposed in 2/3 of the V–V pairs at 6.62 Å and 1/3 at 8.18 Å", "energy_meV_per_magnetic_atom": 0.2}]}, "structure": {"cell": {"a": 6.624, "c": 14.452}, "sites": [["Rb", "2b", 0, 0, 0], ["Y", "2c", "1/3", "2/3", 0.25], ["V", "2d", "2/3", "1/3", 0.25], ["Cl", "12i", 0.0155, 0.3728, 0.6484]], "relaxed_in": "r²SCAN+U+rVV10 (U = 1 eV on V)", "starting_structure": "a calculated one from the Alexandria database"}, "ground_state": {"method": "r²SCAN+U+rVV10", "program": "dft", "energy_above_hull_meV_per_atom": 37}, "notes_on_the_results": {"notes": ["By their coarse meshes of k-points, the list's energies can be several meV off.", "The lowest orders that were compared lie within 1 meV per magnetic atom of each other, so in this method the crystal would order only below about 10 K, if at all, unless other pairs of spins couple more strongly.", "The magnetic order is undecided, since the lowest states are too close to rank with confidence. One of them has opposed spins and no net moment, and the values are for another.", "This is the lowest state found from seven collinear starts. The list's distances and energies, per V, are from rougher runs with fewer k-points, on the structure relaxed from parallel spins. With the full k-points, and relaxed only where that promised a gain, the best other state lies within 0.1 meV per V of it. The list leaves out further states, from +0.2 up."]}}